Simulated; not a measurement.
{"formula": "Zr3Fe2Ga4", "space_group": "C2/m", "property": "magnetic moments under pressure", "method": {"name": "r²SCAN, from cells of slightly less and more volume with the shape and atoms relaxed, at 0 K", "program": "dft", "known_error": "In our tests of r²SCAN on three strongly magnetic metals, the net moment's fall with pressure was within 12% of the measured one in two of them, but three times too small in YFe₂, and in 29 crystals whose d ln m/d ln V was 1 or more, another meta-GGA found no magnetic order in half, and typically differed by a factor of two in the rest."}, "notes": ["The remaining notes are on the crystal's structure and ground state.", "r²SCAN puts the magnetic metals Cr, Fe and Co too low in energy beside many of their compounds, so one that has been made can seem unstable, most of all where that element is among its competing phases.", "r²SCAN can give a metal moments that are too large, or that the real one lacks, and can choose the wrong order."], "caution": "The crystal's structure or ground state is in some doubt; see the notes after the results.", "structure": {"cell": {"a": 9.967, "b": 4.226, "c": 8.025, "beta": 115.14}, "sites": [["Zr", "2a", 0, 0, 0], ["Zr", "4i", 0.3462, 0, 0.3225], ["Fe", "4i", 0.3432, 0, 0.6736], ["Ga", "4i", 0.0739, 0, 0.3981], ["Ga", "4i", 0.2904, 0, 0.9429]], "relaxed_in": "r²SCAN", "starting_structure": "a calculated one from the Alexandria database"}, "values": {"log_moment_slope_with_log_volume": 0.7, "hydrostatic_bulk_modulus_GPa": 118}, "ground_state": {"method": "r²SCAN", "program": "dft", "energy_above_hull_meV_per_atom": 83, "magnetic_order": "antiferromagnetic"}, "notes_on_the_results": {"notes": ["With 2% less and more volume (steps of 0.02 in ln V), and the shape and atoms relaxed, in the same magnetic order, the pressure changes by +2.46 and −2.25 GPa, which is a bulk modulus of 118 GPa. Each 1% of volume changes a by 0.40%, b by 0.21% and c by 0.27%, and the angles too.", "The integral of the spin density's size, which is 0.72 μB per atom, changes by −1.41% when squeezed and by +1.37% when stretched, so d ln m/d ln V is 0.70.", "The remaining notes are on the crystal's structure and ground state.", "A non-collinear magnetic order, of which none was calculated, is likely to be lower.", "In its magnetic order, a distortion strains the crystal by up to 0.3% and shifts atoms by up to 0.01 Å, which is averaged out in the structure that is given."]}, "run_times": {"this_property": ["r²SCAN relaxation in a fixed cell, 11 runs (18 atoms, 315 k-points, spin-polarised): from 2.0 min (2 steps) to 4.5 min (4 steps) on 16 vCPUs (Intel Xeon), summing to 36 min."]}}